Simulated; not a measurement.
{"molecule": "Co(CO)(NO)(PF3)", "what": "How carbonyl(nitrosyl)(trifluorophosphine)cobalt ionises, takes up an electron and breaks into ions, in the gas", "formula": "CCoF3NO2P", "ligands": {"CO": "carbonyl", "NO": "nitrosyl", "PF3": "trifluorophosphine"}, "about": "Each species is calculated as one molecule in vacuum, in its lowest form found. Molecules are chosen to fill series, and some have never been made.", "series": ["The ions of Co(CO)(NO)L (L neutral), in the gas", "Ions by the loss of CO from Co(CO)(NO)L (L neutral), in the gas", "Ions by the loss of NO from Co(CO)(NO)L (L neutral), in the gas", "Ions by the loss of L from Co(CO)(NO)L (L neutral), in the gas"], "method": {"program": "PySCF 2.15.1, with density fitting. Our own code converges most of its orbitals, by direct minimisation, moves the atoms, and does some of its sums in a faster order.", "structures": "Relaxed in ωB97X-D3(BJ) and def2-TZVP (def2-SVP on C and H past 12 atoms), with core potentials beyond Kr, and with diffuse s and p functions for an anion. Differences of its forces gave the harmonic vibrations. Hirshfeld's charges and spins rest on spherical, spin-restricted Hartree–Fock atoms in their ground configurations, with fractional fillings.", "search": "A neutral's shapes, conformers and spins were searched with the learned potential OrbMol-v2, and then with DFT. Each ion was relaxed in its likely spins, first in def2-SVP, from the neutral's structure, from forms that the potential proposed and, with up to 8 atoms, from stretched and bent ones. It's the lowest form that any start reached, even if its bonds changed. Other isomers weren't searched for, and may lie lower. For Co(NO)(PF3)⁺, a low form with other bonds that the search had passed over was then tried in ωB97M-V. Whatever its spin, such a further form is given only if, with the shared terms, it's over 0.05 eV below the first in ωB97M-V, and below it in another functional too.", "energies": "Differences of single points on those structures, with all electrons and scalar relativity (X2C), in x2c-TZVPPall with diffuse s, p and d functions (on H, x2c-TZVPall with a diffuse s). Each electronic state is the lowest found in ωB97X-D3(BJ), and the other methods start from it. Open shells are unrestricted, and so is a singlet where that was found to lower it. The main method is ωB97M-V, whose VV10 term is added after convergence, and B2GP-PLYP is a double hybrid. Each species has the spin that is lowest in ωB97M-V, unless all three other functionals put another lower. PBE0, and r²SCAN more so, tend to spread a hole or an extra electron too widely, which makes such ions too stable. An anion counts only if it holds its electron, in ωB97M-V and at its own structure, since the energy of one that doesn't depends on the basis.", "shared_terms": "Every method's value includes the same spin–orbit shift, from two-component X2C with Boettger's screening, in a split-valence basis, with 30% exact and 70% non-collinear Slater exchange, whose spin part is scaled where a transition metal's spin would otherwise change. In tests that scaling itself lowered a state by up to 0.14 eV (2% of an ionisation energy), and which states had it isn't recorded. The shift can also miss much of a degenerate level's lowering, which matters most in small radicals of heavy metals. Adiabatic values and thresholds are for 0 K, with the same unscaled zero-point energies. Vertical ones have none. An affinity is positive where the anion lies below the neutral.", "neutrals_whose_search_was_refined_in_PBE0-D3(BJ)_in_dft": ["Co(CO)(NO)(PF3)", "CO", "NO", "PF3"]}, "checks_against_measurements": ["On 24 measured vertical ionisation energies of transition metals' compounds (d⁰ and d¹⁰ halides and oxides, metallocenes and two carbonyls), ωB97M-V is off by a mean of 0.22 eV (2.3%), which passes the limit of 5% that was set beforehand, as do its trends. It had no case like this one, so this counts as unchecked.", "On 23 measured adiabatic ionisation energies of transition metals' compounds (small oxides, carbonyls, Cp compounds and three monofluorides), ωB97M-V is off by a mean of 0.22 eV (2.9%), which passes the limit of 5% that was set beforehand, as do its trends. It had no case like this one, so this counts as unchecked.", "On 36 measured adiabatic electron affinities of transition metals' compounds (mostly oxides and carbonyls, with only two halides), ωB97M-V is off by a mean of 0.20 eV (9.8%), which passes the limit of 12% that was set beforehand, as do its trends. It had no case like this one, so this counts as unchecked.", "On 14 measured vertical detachment energies (two thirds of them of metal halides' closed-shell anions), ωB97M-V is off by a mean of 0.13 eV (2.7%), but that is too few to judge. It gave no value for 1 more. Its mean signed error is -2.0%, and its largest is 0.22 eV. Its differences between related molecules are 17% off, and 5 of the 5 that are clearly not zero have the right sign. The other methods' mean errors are PBE0-D3(BJ) 11.1% on 14, r²SCAN-D4 15.0% on 14, B2GP-PLYP-D3(BJ) 5.4% on 14, CCSD(T) 1.2% on 14.", "On 16 measured thresholds of dissociative ionisation (of halomethanes, three hydrides and three carbonyls), ωB97M-V is off by a mean of 0.25 eV (2.1%), which passes the limit of 3% that was set beforehand, as do its trends. It had no case like this one, so this counts as unchecked.", "Vertical affinities and the other thresholds have no check of their own."], "check_of_the_search": "120 of these molecules, of up to 25 atoms, were drawn at random and calculated again from other starts, with twice the search. Of 63 main-group ones, 59 kept their ionisation energies and adiabatic affinity within 0.05 eV (about 0.5% of an ionisation energy), and in 1 a value changed by over 0.2 eV or only one search found the ion. Of 57 with a transition metal, 54 kept their ionisation energies and adiabatic affinity within 0.05 eV (about 0.5% of an ionisation energy), and in none a value changed by over 0.2 eV or only one search found the ion.", "check_in_a_second_code": "Psi4 1.11 repeated ωB97M-V's single points for 56 small molecules drawn at random, from its own first guess and with no search for the electronic state. Of 99 adiabatic ionisation energies and affinities, 88 agree within 0.02 eV (about 0.2% of an ionisation energy, or 1% of an affinity), and 9 differ by over 0.1 eV. In 8 of those Psi4's total energies are the higher, as they would be if it stopped in a higher state. The median difference is 0.3 meV. ", "doubts": ["Some of these results are doubtful; see the notes after them."], "ionisation": {"vertical_ionisation_energy": {"eV": {"ωB97M-V": 8.01, "PBE0-D3(BJ)": 8.11, "r²SCAN-D4": 8.31, "B2GP-PLYP-D3(BJ)": 7.87}, "agreement": "They agree on its sign, and span 0.44 eV (5% of ωB97M-V's).", "of_which_eV": {"spin–orbit": 0.0}}, "adiabatic_ionisation_energy": {"eV": {"ωB97M-V": 7.32, "PBE0-D3(BJ)": 7.53, "r²SCAN-D4": 7.99, "B2GP-PLYP-D3(BJ)": 7.33}, "agreement": "They agree on its sign, and span 0.67 eV (9% of ωB97M-V's).", "of_which_eV": {"zero-point": -0.01, "spin–orbit": 0.0}}, "the_ion's_relaxation_from_the_neutral's_structure_in_ωB97M-V_eV": -0.69, "the_orbital_that_is_emptied_in_ωB97M-V": {"percent_on": {"Co 3d": 55, "N 2p": 19, "O 2p": 15}, "rms_radius_Å": 1.5, "note": "One of the two states is a broken-symmetry singlet, which can make this orbital too local.", "without_that_electron_it_is_a": "doublet"}}, "attachment": {"vertical_electron_affinity": {"eV": {"ωB97M-V": 1.22, "PBE0-D3(BJ)": 1.35, "r²SCAN-D4": 1.63, "B2GP-PLYP-D3(BJ)": 1.18}, "agreement": "They agree on its sign, and span 0.45 eV (37% of ωB97M-V's).", "of_which_eV": {"spin–orbit": 0.0}}, "adiabatic_electron_affinity": {"eV": {"ωB97M-V": 1.79, "PBE0-D3(BJ)": 1.93, "r²SCAN-D4": 2.16, "B2GP-PLYP-D3(BJ)": 1.95}, "agreement": "They agree on its sign, and span 0.37 eV (21% of ωB97M-V's).", "of_which_eV": {"zero-point": 0.02, "spin–orbit": 0.0}}, "anion's_vertical_detachment_energy": {"eV": {"ωB97M-V": 2.32, "PBE0-D3(BJ)": 2.4, "r²SCAN-D4": 2.56, "B2GP-PLYP-D3(BJ)": 2.29}, "agreement": "They agree on its sign, and span 0.27 eV (12% of ωB97M-V's).", "of_which_eV": {"spin–orbit": 0.0}}, "the_ion's_relaxation_from_the_neutral's_structure_in_ωB97M-V_eV": -0.55, "the_extra_electron's_orbital_in_the_relaxed_anion_in_ωB97M-V": {"percent_on": {"Co 3d": 88, "Co 4s": 10}, "rms_radius_Å": 1.0, "note": "One of the two states is a broken-symmetry singlet, which can make this orbital too local.", "without_that_electron_it_is_a": "singlet"}}, "breaking": {"a_threshold_is": "The least energy that an electron has to bring, for two parts at rest in their lowest forms. An ion can appear later than that, since no barrier or rate of breaking is calculated, and attachment happens only at the molecule's resonances, which aren't calculated either. A negative threshold means that the step gives out energy. To break a bond into neutrals or an ion pair, an electron usually has to excite the molecule first, which can take several eV more than the energy given. Only the breaks that are listed were calculated, and another, such as one within a ligand or the loss of H2 or HX, may need less.", "breaks": [{"parts": [{"species": "Co(NO)(PF3)", "name": "nitrosyl(trifluorophosphine)cobalt", "spins": {"Co(NO)(PF3)": "singlet", "Co(NO)(PF3)⁺": "doublet", "Co(NO)(PF3)⁻": "doublet"}, "in_ωB97M-V_eV": {"adiabatic ionisation energy": 7.16, "adiabatic electron affinity": 1.63}}, {"species": "CO", "name": "carbon monoxide", "spins": {"CO": "singlet", "CO⁺": "doublet"}, "in_ωB97M-V_eV": {"adiabatic ionisation energy": 14.21}, "notes": ["No form of CO⁻ was found that holds its electron and lies less than 1 eV above CO, in ωB97X-D3(BJ) and without zero-point energy."]}], "thresholds": [{"bond dissociation energy at 0 K": "Co(CO)(NO)(PF3) → Co(NO)(PF3) + CO", "eV": {"ωB97M-V": 1.33, "PBE0-D3(BJ)": 1.59, "r²SCAN-D4": 2.05, "B2GP-PLYP-D3(BJ)": 1.59}, "agreement": "They agree on its sign, and span 0.72 eV (54% of ωB97M-V's).", "of_which_eV": {"zero-point": -0.09, "spin–orbit": 0.0}}, {"dissociative ionisation": "e⁻ + Co(CO)(NO)(PF3) → Co(NO)(PF3)⁺ + CO + 2 e⁻", "eV": {"ωB97M-V": 8.49, "PBE0-D3(BJ)": 8.87, "r²SCAN-D4": 9.59, "B2GP-PLYP-D3(BJ)": 8.67}, "agreement": "They agree on its sign, and span 1.10 eV (13% of ωB97M-V's).", "of_which_eV": {"zero-point": -0.09, "spin–orbit": 0.0}, "dissociation_energy_of_Co(CO)(NO)(PF3)⁺_into_these_in_ωB97M-V_eV": 1.17}, {"dissociative ionisation": "e⁻ + Co(CO)(NO)(PF3) → Co(NO)(PF3) + CO⁺ + 2 e⁻", "eV": {"ωB97M-V": 15.55, "PBE0-D3(BJ)": 15.57, "r²SCAN-D4": 15.88, "B2GP-PLYP-D3(BJ)": 15.62}, "agreement": "They agree on its sign, and span 0.33 eV (2% of ωB97M-V's).", "of_which_eV": {"zero-point": -0.09, "spin–orbit": 0.0}, "dissociation_energy_of_Co(CO)(NO)(PF3)⁺_into_these_in_ωB97M-V_eV": 8.23}, {"dissociative attachment": "e⁻ + Co(CO)(NO)(PF3) → Co(NO)(PF3)⁻ + CO", "eV": {"ωB97M-V": -0.3, "PBE0-D3(BJ)": -0.01, "r²SCAN-D4": 0.46, "B2GP-PLYP-D3(BJ)": 0.1}, "agreement": "They disagree on its sign, and span 0.76 eV (253% of ωB97M-V's).", "of_which_eV": {"zero-point": -0.14, "spin–orbit": -0.01}, "dissociation_energy_of_Co(CO)(NO)(PF3)⁻_into_these_in_ωB97M-V_eV": 1.49}, {"ion pair": "e⁻ + Co(CO)(NO)(PF3) → Co(NO)(PF3)⁻ + CO⁺ + e⁻", "eV": {"ωB97M-V": 13.91, "PBE0-D3(BJ)": 13.96, "r²SCAN-D4": 14.29, "B2GP-PLYP-D3(BJ)": 14.13}, "agreement": "They agree on its sign, and span 0.38 eV (3% of ωB97M-V's).", "of_which_eV": {"zero-point": -0.13, "spin–orbit": -0.01}}]}, {"parts": [{"species": "Co(CO)(PF3)", "name": "carbonyl(trifluorophosphine)cobalt", "spins": {"Co(CO)(PF3)": "doublet", "Co(CO)(PF3)⁺": "triplet", "Co(CO)(PF3)⁻": "singlet"}, "in_ωB97M-V_eV": {"adiabatic ionisation energy": 6.57, "adiabatic electron affinity": 0.88}}, {"species": "NO", "name": "nitric oxide", "spins": {"NO": "doublet", "NO⁺": "singlet", "NO⁻": "triplet"}, "in_ωB97M-V_eV": {"adiabatic ionisation energy": 9.35, "adiabatic electron affinity": 0.11}}], "thresholds": [{"bond dissociation energy at 0 K": "Co(CO)(NO)(PF3) → Co(CO)(PF3) + NO", "eV": {"ωB97M-V": 1.69, "PBE0-D3(BJ)": 2.01, "r²SCAN-D4": 2.67, "B2GP-PLYP-D3(BJ)": 0.73}, "agreement": "They agree on its sign, and span 1.94 eV (115% of ωB97M-V's).", "of_which_eV": {"zero-point": -0.09, "spin–orbit": -0.01}}, {"dissociative ionisation": "e⁻ + Co(CO)(NO)(PF3) → Co(CO)(PF3)⁺ + NO + 2 e⁻", "eV": {"ωB97M-V": 8.26, "PBE0-D3(BJ)": 8.67, "r²SCAN-D4": 9.74, "B2GP-PLYP-D3(BJ)": 8.34}, "agreement": "They agree on its sign, and span 1.48 eV (18% of ωB97M-V's).", "of_which_eV": {"zero-point": -0.07, "spin–orbit": -0.01}, "dissociation_energy_of_Co(CO)(NO)(PF3)⁺_into_these_in_ωB97M-V_eV": 0.94}, {"dissociative ionisation": "e⁻ + Co(CO)(NO)(PF3) → Co(CO)(PF3) + NO⁺ + 2 e⁻", "eV": {"ωB97M-V": 11.04, "PBE0-D3(BJ)": 11.58, "r²SCAN-D4": 12.26, "B2GP-PLYP-D3(BJ)": 10.07}, "agreement": "They agree on its sign, and span 2.19 eV (20% of ωB97M-V's).", "of_which_eV": {"zero-point": -0.06, "spin–orbit": -0.01}, "dissociation_energy_of_Co(CO)(NO)(PF3)⁺_into_these_in_ωB97M-V_eV": 3.72}, {"dissociative attachment": "e⁻ + Co(CO)(NO)(PF3) → Co(CO)(PF3)⁻ + NO", "eV": {"ωB97M-V": 0.81, "PBE0-D3(BJ)": 0.97, "r²SCAN-D4": 1.48, "B2GP-PLYP-D3(BJ)": 0.9}, "agreement": "They agree on its sign, and span 0.67 eV (83% of ωB97M-V's).", "of_which_eV": {"zero-point": -0.13, "spin–orbit": -0.01}, "dissociation_energy_of_Co(CO)(NO)(PF3)⁻_into_these_in_ωB97M-V_eV": 2.61}, {"dissociative attachment": "e⁻ + Co(CO)(NO)(PF3) → Co(CO)(PF3) + NO⁻", "eV": {"ωB97M-V": 1.58, "PBE0-D3(BJ)": 1.81, "r²SCAN-D4": 2.37, "B2GP-PLYP-D3(BJ)": 0.67}, "agreement": "They agree on its sign, and span 1.70 eV (108% of ωB97M-V's).", "of_which_eV": {"zero-point": -0.13, "spin–orbit": -0.01}, "dissociation_energy_of_Co(CO)(NO)(PF3)⁻_into_these_in_ωB97M-V_eV": 3.37}, {"ion pair": "e⁻ + Co(CO)(NO)(PF3) → Co(CO)(PF3)⁺ + NO⁻ + e⁻", "eV": {"ωB97M-V": 8.15, "PBE0-D3(BJ)": 8.47, "r²SCAN-D4": 9.45, "B2GP-PLYP-D3(BJ)": 8.28}, "agreement": "They agree on its sign, and span 1.30 eV (16% of ωB97M-V's).", "of_which_eV": {"zero-point": -0.1, "spin–orbit": -0.01}}]}, {"parts": [{"species": "Co(CO)(NO)", "name": "carbonyl(nitrosyl)cobalt", "spins": {"Co(CO)(NO)": "singlet", "Co(CO)(NO)⁺": "doublet", "Co(CO)(NO)⁻": "doublet"}, "in_ωB97M-V_eV": {"adiabatic ionisation energy": 7.19, "adiabatic electron affinity": 1.51}}, {"species": "PF3", "name": "phosphorus trifluoride", "spins": {"PF3": "singlet", "PF3⁺": "doublet", "PF3⁻": "doublet"}, "in_ωB97M-V_eV": {"adiabatic ionisation energy": 11.4, "adiabatic electron affinity": -0.36}}], "thresholds": [{"bond dissociation energy at 0 K": "Co(CO)(NO)(PF3) → Co(CO)(NO) + PF3", "eV": {"ωB97M-V": 1.14, "PBE0-D3(BJ)": 1.28, "r²SCAN-D4": 1.66, "B2GP-PLYP-D3(BJ)": 1.33}, "agreement": "They agree on its sign, and span 0.52 eV (46% of ωB97M-V's).", "of_which_eV": {"zero-point": -0.07, "spin–orbit": 0.0}}, {"dissociative ionisation": "e⁻ + Co(CO)(NO)(PF3) → Co(CO)(NO)⁺ + PF3 + 2 e⁻", "eV": {"ωB97M-V": 8.33, "PBE0-D3(BJ)": 8.73, "r²SCAN-D4": 9.47, "B2GP-PLYP-D3(BJ)": 8.51}, "agreement": "They agree on its sign, and span 1.14 eV (14% of ωB97M-V's).", "of_which_eV": {"zero-point": -0.08, "spin–orbit": -0.01}, "dissociation_energy_of_Co(CO)(NO)(PF3)⁺_into_these_in_ωB97M-V_eV": 1.02}, {"dissociative ionisation": "e⁻ + Co(CO)(NO)(PF3) → Co(CO)(NO) + PF3⁺ + 2 e⁻", "eV": {"ωB97M-V": 12.54, "PBE0-D3(BJ)": 12.46, "r²SCAN-D4": 12.68, "B2GP-PLYP-D3(BJ)": 12.58}, "agreement": "They agree on its sign, and span 0.22 eV (2% of ωB97M-V's).", "of_which_eV": {"zero-point": -0.04, "spin–orbit": 0.0}, "dissociation_energy_of_Co(CO)(NO)(PF3)⁺_into_these_in_ωB97M-V_eV": 5.22}, {"dissociative attachment": "e⁻ + Co(CO)(NO)(PF3) → Co(CO)(NO)⁻ + PF3", "eV": {"ωB97M-V": -0.37, "PBE0-D3(BJ)": -0.25, "r²SCAN-D4": 0.12, "B2GP-PLYP-D3(BJ)": 0.0}, "agreement": "They disagree on its sign, and span 0.49 eV (132% of ωB97M-V's).", "of_which_eV": {"zero-point": -0.09, "spin–orbit": -0.01}, "dissociation_energy_of_Co(CO)(NO)(PF3)⁻_into_these_in_ωB97M-V_eV": 1.42}, {"dissociative attachment": "e⁻ + Co(CO)(NO)(PF3) → Co(CO)(NO) + PF3⁻", "eV": {"ωB97M-V": 1.5, "PBE0-D3(BJ)": 1.49, "r²SCAN-D4": 1.83, "B2GP-PLYP-D3(BJ)": 1.67}, "agreement": "They agree on its sign, and span 0.34 eV (23% of ωB97M-V's).", "of_which_eV": {"zero-point": -0.15, "spin–orbit": 0.0}, "dissociation_energy_of_Co(CO)(NO)(PF3)⁻_into_these_in_ωB97M-V_eV": 3.29}, {"ion pair": "e⁻ + Co(CO)(NO)(PF3) → Co(CO)(NO)⁺ + PF3⁻ + e⁻", "eV": {"ωB97M-V": 8.7, "PBE0-D3(BJ)": 8.93, "r²SCAN-D4": 9.64, "B2GP-PLYP-D3(BJ)": 8.85}, "agreement": "They agree on its sign, and span 0.94 eV (11% of ωB97M-V's).", "of_which_eV": {"zero-point": -0.16, "spin–orbit": -0.01}}]}], "notes": ["In ωB97M-V the lowest dissociative ionisation here is e⁻ + Co(CO)(NO)(PF3) → Co(CO)(PF3)⁺ + NO + 2 e⁻, at 8.26 eV. Another is lower in r²SCAN-D4.", "In ωB97M-V the lowest dissociative attachment here is e⁻ + Co(CO)(NO)(PF3) → Co(CO)(NO)⁻ + PF3, at -0.37 eV. It's the lowest in the other methods too."]}, "structures": [{"species": "Co(CO)(NO)(PF3)", "spin": "singlet", "⟨S²⟩_in_ωB97M-V": 1.14, "in_ωB97X-D3(BJ)": {"parts": [{"part": "Co", "count": 1, "Hirshfeld_charge_e": 0.05, "Hirshfeld_spin": 1.25}, {"part": "CO", "count": 1, "distances_Å": {"Co–C": 1.836}, "Hirshfeld_charge_e": 0.01, "Hirshfeld_spin": -0.04}, {"part": "NO", "count": 1, "distances_Å": {"Co–N": 1.702}, "Hirshfeld_charge_e": -0.15, "Hirshfeld_spin": -1.18}, {"part": "PF3", "count": 1, "distances_Å": {"Co–P": 2.13}, "Hirshfeld_charge_e": 0.08, "Hirshfeld_spin": -0.02}], "angles_degrees": {"C–Co–N": [123], "C–Co–P": [106], "N–Co–P": [119]}, "zero_point_energy_eV": 0.704, "atoms_Å": "Co 0.000 0.000 0.000; C -1.560 0.387 -0.887; O -2.489 0.716 -1.447; N 0.593 0.935 1.292; O 1.049 1.628 2.116; F 1.364 0.049 -2.846; P 1.363 -0.705 -1.478; F 2.899 -0.647 -1.202; F 1.286 -2.173 -2.018"}}, {"species": "Co(CO)(NO)(PF3)⁺", "spin": "doublet", "⟨S²⟩_in_ωB97M-V": 1.45, "starts_relaxed": {"by the learned potential": 20, "by DFT": 3}, "in_ωB97X-D3(BJ)": {"parts": [{"part": "Co", "count": 1, "Hirshfeld_charge_e": 0.27, "Hirshfeld_spin": 1.76}, {"part": "CO", "count": 1, "distances_Å": {"Co–C": 1.958}, "Hirshfeld_charge_e": 0.2, "Hirshfeld_spin": 0.01}, {"part": "NO", "count": 1, "distances_Å": {"Co–N": 1.791}, "Hirshfeld_charge_e": 0.22, "Hirshfeld_spin": -0.79}, {"part": "PF3", "count": 1, "distances_Å": {"Co–P": 2.277}, "Hirshfeld_charge_e": 0.31, "Hirshfeld_spin": 0.02}], "angles_degrees": {"C–Co–N": [133], "C–Co–P": [102], "N–Co–P": [125]}, "zero_point_energy_eV": 0.698, "atoms_Å": "Co 0.000 0.000 0.000; C -1.005 -0.131 1.676; O -1.579 -0.205 2.633; N 0.268 -1.137 -1.358; O 0.494 -1.779 -2.258; F 1.711 2.420 1.355; P 0.845 2.111 0.120; F -0.204 3.236 0.173; F 1.755 2.591 -1.022"}}, {"species": "Co(CO)(NO)(PF3)⁻", "spin": "doublet", "⟨S²⟩_in_ωB97M-V": 1.32, "starts_relaxed": {"by the learned potential": 20, "by DFT": 3}, "in_ωB97X-D3(BJ)": {"parts": [{"part": "Co", "count": 1, "Hirshfeld_charge_e": -0.18, "Hirshfeld_spin": -0.67}, {"part": "CO", "count": 1, "distances_Å": {"Co–C": 1.757}, "Hirshfeld_charge_e": -0.24, "Hirshfeld_spin": 0.23}, {"part": "NO", "count": 1, "distances_Å": {"Co–N": 1.706}, "Hirshfeld_charge_e": -0.35, "Hirshfeld_spin": 1.27}, {"part": "PF3", "count": 1, "distances_Å": {"Co–P": 2.02}, "Hirshfeld_charge_e": -0.23, "Hirshfeld_spin": 0.17}], "angles_degrees": {"C–Co–N": [133], "C–Co–P": [100], "N–Co–P": [128]}, "zero_point_energy_eV": 0.684, "atoms_Å": "Co 0.000 0.000 0.000; C -1.411 0.341 -0.990; O -2.328 0.553 -1.667; N 0.394 0.371 1.618; O 0.713 0.610 2.744; F 0.629 -1.241 -2.842; P 1.126 -1.007 -1.340; F 2.596 -0.529 -1.772; F 1.581 -2.532 -1.123"}}], "notes_on_the_results": {"doubts": ["The double hybrid lies 0.97 eV outside the other functionals' range for e⁻ + Co(CO)(NO)(PF3) → Co(CO)(PF3) + NO⁺ + 2 e⁻ (and over 0.6 eV for 2 more thresholds). Either side may be wrong, as where one determinant describes a species badly.", "In ωB97M-V, Co(CO)(NO)(PF3) is a mixture of spins (⟨S²⟩ is 1.14, against 0.00 for a pure singlet), and no energy is corrected for that.", "In ωB97M-V, Co(CO)(NO)(PF3)⁺ is a mixture of spins (⟨S²⟩ is 1.45, against 0.75 for a pure doublet), and no energy is corrected for that.", "In ωB97M-V, Co(CO)(NO)(PF3)⁻ is a mixture of spins (⟨S²⟩ is 1.32, against 0.75 for a pure doublet), and no energy is corrected for that.", "In ωB97M-V, Co(NO)(PF3) is a mixture of spins (⟨S²⟩ is 1.40, against 0.00 for a pure singlet), and no energy is corrected for that.", "In ωB97M-V, Co(NO)(PF3)⁺ is a mixture of spins (⟨S²⟩ is 1.56, against 0.75 for a pure doublet), and no energy is corrected for that.", "In ωB97M-V, Co(NO)(PF3)⁻ is a mixture of spins (⟨S²⟩ is 1.99, against 0.75 for a pure doublet), and no energy is corrected for that.", "The methods disagree on the spin of Co(CO)(PF3)⁻: the triplet is lower in B2GP-PLYP-D3(BJ), by up to 0.45 eV. The relaxed Co(CO)(PF3)⁻ is taken as the singlet in every method.", "In ωB97M-V, Co(CO)(PF3)⁻ is a mixture of spins (⟨S²⟩ is 1.13, against 0.00 for a pure singlet), and no energy is corrected for that.", "In ωB97M-V, Co(CO)(NO) is a mixture of spins (⟨S²⟩ is 1.46, against 0.00 for a pure singlet), and no energy is corrected for that.", "In ωB97M-V, Co(CO)(NO)⁺ is a mixture of spins (⟨S²⟩ is 1.59, against 0.75 for a pure doublet), and no energy is corrected for that.", "In ωB97M-V, Co(CO)(NO)⁻ is a mixture of spins (⟨S²⟩ is 2.07, against 0.75 for a pure doublet), and no energy is corrected for that.", "In ωB97M-V, Co(CO)(NO)(PF3)⁺ at the neutral's structure is a mixture of spins (⟨S²⟩ is 1.31, against 0.75 for a pure doublet), and no energy is corrected for that.", "In ωB97M-V, Co(CO)(NO)(PF3)⁻ at the neutral's structure is a mixture of spins (⟨S²⟩ is 1.40, against 0.75 for a pure doublet), and no energy is corrected for that.", "In ωB97M-V, Co(CO)(NO)(PF3) at the anion's structure is a mixture of spins (⟨S²⟩ is 1.38, against 0.00 for a pure singlet), and no energy is corrected for that.", "In r²SCAN-D4, Co(CO)(NO)(PF3) at the anion's structure slid away from the electronic state that it started in."]}, "run_times": ["ωB97X-D3(BJ) relaxations of a neutral species, with its vibrations, and its single points in four functionals and with spin–orbit coupling, and its ions at that structure, its Hartree–Fock orbitals and its dipole in small fields, in PySCF, 3 runs (7 to 9 atoms): 1,568 to 2,535 s each on 8 vCPUs (AMD EPYC, Intel Xeon).", "search over the ions' shapes, conformers and spins, with the learned potential OrbMol-v2, 5 runs (4 to 9 atoms): 19 to 55 s each on 4 vCPUs (AMD EPYC).", "ωB97X-D3(BJ) relaxations of a cation, with its vibrations, and its single points in four functionals and with spin–orbit coupling, in PySCF, 3 runs (7 to 9 atoms): 1,322 to 2,576 s each on 8 vCPUs (AMD EPYC).", "ωB97X-D3(BJ) relaxations of an anion, with its vibrations, and its single points in four functionals and with spin–orbit coupling, in PySCF, 3 runs (7 to 9 atoms): 1,827 to 2,782 s each on 8 vCPUs (AMD EPYC, Intel Xeon).", "search over shapes, conformers and spins, with the learned potential OrbMol-v2, 3 runs (5 to 7 atoms): 18 to 33 s each on 4 vCPUs (AMD EPYC, Intel Xeon).", "ωB97X-D3(BJ) relaxations of a cation, with a single point in ωB97M-V, in PySCF (7 atoms): 293 s on 4 vCPUs (AMD EPYC).", "ωB97X-D3(BJ) relaxations of a neutral species, with its vibrations, and its single points in four functionals and with spin–orbit coupling, and its ions at that structure, its Hartree–Fock orbitals and its dipole in small fields, in PySCF, 4 runs (2 to 5 atoms): 21 to 884 s each on 4 vCPUs (AMD EPYC).", "ωB97X-D3(BJ) relaxations of a cation, with its vibrations, and its single points in four functionals and with spin–orbit coupling, in PySCF, 4 runs (2 to 5 atoms): 20 to 1,340 s each on 4 vCPUs (AMD EPYC).", "ωB97X-D3(BJ) relaxations of an anion, in PySCF (2 atoms): 14 s on 4 vCPUs (AMD EPYC).", "ωB97X-D3(BJ) relaxations of an anion, with its vibrations, and its single points in four functionals and with spin–orbit coupling, in PySCF, 3 runs (2 to 5 atoms): 55 to 1,011 s each on 4 vCPUs (AMD EPYC).", "a repeat of two charges' ωB97M-V single points, for the orbital between them, in PySCF, 3 runs (9 atoms): 221 to 315 s each on 8 vCPUs (AMD EPYC, Intel Xeon)."]}